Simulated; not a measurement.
{"formula": "P2O5", "space_group": "Pnma", "property": "large polarons", "method": {"name": "r²SCAN+rVV10, by Fröhlich's model and Feynman's solution of it, from the band masses, the Born charges and the vibrations at Γ, with the response to a field in r²SCAN", "program": "dft", "known_error": "In our tests on six simple semiconductors and halides, the electrons' coupling lay within 20% of the value that follows from measurements in five (listed by Devreese, arXiv:cond-mat/0004497) and was half of it in CuCl (whose measured phonon we took from memory), and holes, edges of d or f bands and compounds of Pb, Bi or Po weren't tested."}, "notes": ["Masses are in electron masses, at the polar phonons' energy from each band edge, and α is the Fröhlich coupling. The model leaves out short-range forces, which can trap a carrier whatever its α.", "Here k is in the reciprocal vectors of the cell that is given.", "The remaining notes are on the crystal's structure and ground state.", "The gap in r²SCAN+rVV10 is typically 20 to 30% too narrow, by our tests."], "structure": {"cell": {"a": 9.1, "b": 4.899, "c": 7.108}, "sites": [["P", "4c", 0.0943, 0.25, 0.1581], ["P", "4c", 0.2619, 0.25, 0.7972], ["O", "4c", 0.1425, 0.25, 0.6635], ["O", "4c", 0.2257, 0.25, 0.0146], ["O", "4c", 0.4443, 0.25, 0.4133], ["O", "8d", 0.1299, 0.0017, 0.2905]], "relaxed_in": "r²SCAN+rVV10", "starting_structure": "a measured one from the Crystallography Open Database"}, "values": {"electron_frohlich_coupling": 1.8, "electron_polaron_binding_meV": 181, "electron_polaron_mass_m_e": 0.8, "hole_frohlich_coupling": 5.36, "hole_polaron_binding_meV": null, "hole_polaron_mass_m_e": null, "mean_longitudinal_polar_phonon_meV": 98}, "ground_state": {"method": "r²SCAN+rVV10", "program": "dft", "energy_above_hull_meV_per_atom": 0, "magnetic_order": "none"}, "notes_on_the_results": {"notes": ["ε∞ is 2.63 and ε₀ is 5.64, and 1/ε∞ − 1/ε₀, as a mean over directions, is 0.198. The longitudinal polar modes that screen most lie between 58 and 171 meV.", "Electrons, at Γ: the conductivity mass is 0.56, and α uses ⟨√m⟩² = 0.57. Summed over the polar modes, α is 1.80, and with a mean phonon of 98 meV the length √(ħ/2mω) is 8.3 Å. The polaron is bound by 181 meV, and its mass is 0.80.", "Holes, at the zone-boundary point k = (0.5, 0, 0.5): the conductivity mass is 3.4, and α uses ⟨√m⟩² = 5.3, over 2 bands. Summed over the polar modes, α is 5.36, and with a mean phonon of 98 meV the length √(ħ/2mω) is 2.7 Å. The polaron is bound by 571 meV, and its mass is 180. With the band's anisotropy, the coupling is taken to add to the polaron's mass as α = 8.71 would in a round band. The bands' mixing, which is left out, would make the polaron heavier. By direction and band, the masses run from about 1.3 to 66 or more, so one mass stands for them only roughly. The polaron's binding and mass count as no value, and α is rough, since the length is too short for a model that treats the crystal as a continuum. At Γ the valence bands are within 0.03 eV of this edge, which a parabola with that conductivity mass wouldn't be, so the holes' values are rough."]}, "run_times": {"this_property": ["r²SCAN+rVV10 finite-difference Γ-point phonons with their ground state (28 atoms, 36 k-points): 85 s on 16 vCPUs (AMD EPYC).", "r²SCAN DFPT permittivity and Born charges with their ground state (28 atoms, 36 k-points, further k-points of its own for the field's response): 15 s on 16 vCPUs (AMD EPYC).", "r²SCAN+rVV10 single point with band energies, 5 runs (28 atoms, 36 k-points): from 6 s (bands at 10 k-points) to 11 s (bands at 56 k-points) on 16 vCPUs (AMD EPYC), summing to 42 s.", "Together these used 38 vCPU-minutes."]}}